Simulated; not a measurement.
{"material": "amorphous Si₉₁Ti₉ oxide", "family": "silicate glasses and oxynitrides", "design": {"base": "Si", "second": "Ti", "second_percent": 9, "third": null, "third_percent": 0, "fourth": null, "fourth_percent": 0, "nitrogen": 0}, "nominal_atomic_percent": {"O": 66.67, "Si": 30.33, "Ti": 3.0}, "method": "One cell of this glass, which learned potentials quenched from the melt and DFT then relaxed. One cell's values scatter about the glass's. Springs kept the hot anions from pairing. So fast a quench leaves more disorder than a real glass has, and the composition may really crystallise or unmix. VASP then calculated the cells in r²SCAN+rVV10 at one k-point, without spin. A cell counts as relaxed if no force is over 0.15 eV/Å. A learned potential proposes how the ions follow a strain or a field, and directions in which it slides are pinned. That can leave one cell's modulus a fifth too high. The moduli are Voigt's averages, an upper bound. Neighbours are counted within 1.32 times the cation's usual distance to its three nearest anions, and their means are over the cations. The mean bond length averages each kind of bond's median. The formation energy is from the elements' crystals and molecules, whose runs had their own cutoff and k-meshes, with no correction. The electrons' responses are plain r²SCAN's. The spectrum is of independent electrons on a finer mesh, with the empty bands raised by HSE06's shift. Tauc's line is fitted where α is 30,000 to 100,000 per cm, and no gap is given where it ends well below the cells' lowest transitions. The index is at 633 nm, from ε∞ in a finite field, with that spectrum's dispersion.", "check_against_measurements": {"summary": "Against measurements on dense films and bulk glasses of oxides and oxynitrides, this method's mean error, and its root-mean-square error in a change, were: density 1% low and 5% (45 cases); Young's modulus 18% low and 21% (29 cases); index 1% high and 3% (34 cases); dielectric constant κ 3% low and 37% (76 cases); Tauc gap 13% low and 23% (31 cases, and 1 with no value). Over amorphous materials of all sorts, they were 1% high and 2% for 50 bond lengths, and 1% high and 13% for 53 coordination numbers. No formation energy or thermal conductivity was compared.", "properties": {"density": {"bar": "met", "least_change_taken_as_resolved": "12%"}, "Young's modulus": {"bar": "missed, with an error in a change of 21% (23% among films), against a bar of 11% and 64% for predicting no change", "least_change_taken_as_resolved": "26%"}, "refractive index": {"bar": "missed, with an error in a change of 4.1% among films, against a bar of 3.5% and 19% for predicting no change", "least_change_taken_as_resolved": "7%"}, "dielectric constant κ": {"bar": "missed, with an error in a change of 37% (45% among films), against a bar of 15% and 90% for predicting no change", "least_change_taken_as_resolved": "57%"}, "Tauc gap": {"bar": "missed, with an error in a change of 23%, against a bar of 9% and 39% for predicting no change", "least_change_taken_as_resolved": "26%"}, "mean bond length": {"bar": "missed, with an error in a change of 2.7% among films, against a bar of 2% and 22% for predicting no change", "least_change_taken_as_resolved": "4%"}, "mean coordination number": {"bar": "missed, with an error in a change of 13% (15% among films), against a bar of 10% and 69% for predicting no change", "least_change_taken_as_resolved": "17%"}}}, "atoms_in_the_cell": {"O": 66, "Si": 30, "Ti": 3}, "density_g_per_cm3": 2.335, "youngs_modulus_gpa": 51.03, "mean_coordination": 4.03, "mean_bond_length_angstrom": 1.637, "formation_energy_ev_per_atom": -3.006, "static_dielectric_constant": 4.274, "refractive_index": 1.522, "bulk_modulus_gpa": 29.182, "shear_modulus_gpa": 21.112, "electronic_dielectric_constant": 2.284, "hse06_gap_between_levels_at_gamma_ev": 5.297, "failures": [], "structure_from_the_learned_potential": {"cubic_cell_side_angstrom": 11.337, "positions_angstrom": {"O": [[3.906, 3.599, 2.44], [10.431, 6.762, 0.502], [0.974, 4.983, 8.554], [8.236, 10.87, 5.756], [6.134, 3.553, 3.924], [10.855, 4.18, 0.01], [2.393, 9.556, 3.691], [9.579, 1.964, 10.703], [9.038, 8.379, 5.448], [8.596, 0.01, 0.99], [6.655, 8.717, 6.339], [4.925, 9.954, 7.869], [5.949, 0.642, 5.435], [4.276, 7.526, 7.08], [5.403, 5.651, 2.488], [7.886, 3.932, 8.813], [0.136, 1.803, 1.071], [1.5, 1.875, 6.061], [3.618, 6.187, 9.246], [7.042, 5.982, 7.95], [1.54, 7.818, 8.271], [3.297, 0.236, 5.0], [11.215, 9.013, 4.213], [0.3, 1.954, 3.734], [2.607, 10.24, 9.166], [4.059, 2.449, 5.763], [1.086, 8.232, 1.987], [7.009, 1.322, 10.697], [2.624, 3.175, 7.939], [3.262, 6.813, 1.369], [8.205, 8.141, 0.349], [6.566, 3.864, 6.463], [0.946, 5.561, 1.722], [7.526, 0.386, 3.316], [11.161, 3.882, 5.831], [11.244, 7.019, 6.101], [4.411, 9.29, 5.287], [2.154, 5.651, 6.297], [4.624, 1.815, 0.641], [10.062, 8.59, 9.951], [0.517, 10.915, 2.466], [4.144, 5.108, 4.662], [5.789, 7.676, 1.097], [9.739, 5.482, 7.672], [8.652, 9.295, 7.857], [3.501, 0.805, 7.727], [11.065, 10.294, 8.313], [8.062, 2.189, 5.109], [4.769, 1.344, 3.248], [7.827, 6.704, 2.586], [8.289, 4.826, 4.507], [4.993, 5.373, 11.267], [9.663, 4.824, 2.188], [5.195, 4.131, 8.855], [0.733, 2.562, 9.836], [1.849, 3.945, 4.312], [8.901, 11.006, 9.747], [1.974, 9.79, 6.33], [2.891, 3.996, 10.31], [7.424, 9.31, 2.468], [10.11, 6.662, 3.834], [8.75, 6.251, 9.99], [2.138, 6.556, 3.777], [6.014, 11.018, 1.108], [2.417, 1.41, 2.139], [4.79, 0.104, 10.024]], "Si": [[5.105, 8.863, 6.682], [0.815, 2.884, 4.978], [4.569, 1.2, 4.836], [0.834, 1.183, 2.385], [2.553, 5.333, 4.751], [4.218, 4.869, 9.951], [7.295, 7.918, 1.657], [6.531, 4.401, 7.984], [1.862, 6.81, 2.19], [9.666, 9.827, 8.98], [5.603, 0.73, 11.268], [2.994, 10.009, 5.091], [8.909, 5.736, 3.304], [10.438, 7.789, 4.936], [11.005, 2.597, 11.083], [1.735, 3.678, 9.191], [3.897, 2.026, 2.07], [8.133, 9.349, 6.339], [10.8, 5.325, 1.129], [2.913, 2.032, 6.862], [9.379, 7.449, 10.849], [3.989, 10.964, 8.718], [4.814, 6.39, 1.187], [0.918, 9.451, 3.055], [7.312, 3.632, 5.036], [7.483, 0.676, 4.898], [8.464, 5.473, 8.639], [8.531, 0.757, 10.874], [7.391, 10.851, 1.973], [4.904, 4.446, 3.4]], "Ti": [[0.023, 5.357, 6.93], [1.373, 9.588, 8.019], [2.834, 6.693, 7.748]]}}, "structure_relaxed_by_dft": {"cubic_cell_side_angstrom": 11.324, "positions_angstrom": {"O": [[3.902, 3.603, 2.448], [10.423, 6.758, 0.514], [0.949, 4.98, 8.545], [8.232, 10.846, 5.747], [6.126, 3.534, 3.935], [10.85, 4.182, 11.312], [2.388, 9.551, 3.674], [9.559, 1.969, 10.676], [9.035, 8.353, 5.436], [8.581, 0.02, 0.988], [6.654, 8.695, 6.323], [4.92, 9.958, 7.835], [5.939, 0.643, 5.44], [4.273, 7.523, 7.068], [5.414, 5.642, 2.501], [7.889, 3.931, 8.807], [0.132, 1.813, 1.058], [1.487, 1.876, 6.058], [3.616, 6.166, 9.236], [7.011, 5.98, 7.967], [1.522, 7.782, 8.284], [3.29, 0.232, 5.014], [11.2, 9.0, 4.188], [0.285, 1.961, 3.726], [2.604, 10.208, 9.141], [4.048, 2.457, 5.751], [1.09, 8.221, 1.97], [6.993, 1.326, 10.677], [2.62, 3.202, 7.919], [3.267, 6.797, 1.377], [8.203, 8.144, 0.349], [6.561, 3.862, 6.467], [0.953, 5.54, 1.723], [7.508, 0.403, 3.316], [11.141, 3.896, 5.823], [11.263, 7.036, 6.098], [4.415, 9.271, 5.256], [2.145, 5.648, 6.301], [4.608, 1.82, 0.636], [10.072, 8.586, 9.942], [0.509, 10.909, 2.453], [4.143, 5.109, 4.672], [5.791, 7.665, 1.101], [9.699, 5.508, 7.629], [8.648, 9.27, 7.847], [3.49, 0.822, 7.729], [11.054, 10.289, 8.284], [8.061, 2.181, 5.124], [4.758, 1.337, 3.244], [7.838, 6.7, 2.584], [8.28, 4.816, 4.503], [4.993, 5.352, 11.27], [9.657, 4.804, 2.18], [5.191, 4.109, 8.866], [0.728, 2.548, 9.804], [1.853, 3.937, 4.315], [8.89, 10.988, 9.736], [1.991, 9.74, 6.325], [2.875, 3.988, 10.307], [7.422, 9.307, 2.475], [10.124, 6.627, 3.838], [8.757, 6.25, 9.978], [2.127, 6.552, 3.781], [6.003, 11.011, 1.108], [2.405, 1.418, 2.147], [4.78, 0.098, 10.009]], "Si": [[5.104, 8.855, 6.659], [0.803, 2.886, 4.974], [4.56, 1.2, 4.834], [0.819, 1.191, 2.375], [2.549, 5.328, 4.755], [4.211, 4.854, 9.954], [7.297, 7.914, 1.661], [6.522, 4.392, 7.99], [1.861, 6.797, 2.188], [9.662, 9.815, 8.964], [5.587, 0.732, 11.251], [2.993, 9.99, 5.076], [8.911, 5.719, 3.3], [10.438, 7.774, 4.923], [10.989, 2.597, 11.053], [1.724, 3.68, 9.177], [3.885, 2.03, 2.072], [8.133, 9.324, 6.328], [10.794, 5.312, 1.124], [2.904, 2.043, 6.853], [9.38, 7.45, 10.842], [3.979, 10.952, 8.699], [4.821, 6.376, 1.2], [0.915, 9.444, 3.033], [7.309, 3.624, 5.043], [7.474, 0.673, 4.902], [8.45, 5.481, 8.63], [8.516, 0.759, 10.853], [7.38, 10.848, 1.977], [4.905, 4.44, 3.413]], "Ti": [[0.013, 5.365, 6.923], [1.365, 9.549, 8.009], [2.835, 6.694, 7.74]]}}, "run_times": ["melt and quench on the learned potential PET-MAD-S 1.6, 6 runs (99 atoms): 2,893 to 7,884 s each on 4 vCPUs (AMD EPYC, Intel Xeon).", "r²SCAN+rVV10 relaxation in VASP, 6 runs (99 atoms): 250 to 621 s each on 16 vCPUs (Intel Xeon).", "r²SCAN response to a field in VASP, 4 runs (99 atoms): 896 to 1,639 s each on 16 vCPUs (AMD EPYC, Intel Xeon).", "r²SCAN response to a field in VASP (again, by damped steps, as the Born charges had missed their sum rule), 2 runs (99 atoms): 1,004 to 1,491 s each on 16 vCPUs (Intel Xeon).", "r²SCAN+rVV10 force constants in VASP, 4 runs (99 atoms): 470 to 742 s each on 16 vCPUs (AMD EPYC, Intel Xeon).", "r²SCAN+rVV10 elastic constants in VASP, 6 runs (99 atoms): 766 to 1,420 s each on 16 vCPUs (AMD EPYC, Intel Xeon).", "HSE06 levels in VASP, 4 runs (99 atoms): 153 to 294 s each on 16 vCPUs (AMD EPYC, Intel Xeon).", "r²SCAN optical spectrum in VASP, 4 runs (99 atoms): 560 to 833 s each on 16 vCPUs (AMD EPYC, Intel Xeon)."]}